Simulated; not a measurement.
{"formula": "CaIn5O8", "space_group": "F-43m", "property": "orbital make-up of the electronic states", "method": {"name": "r²SCAN, with Löwdin's projections of the states", "program": "our DFT code", "known_error": "In our tests on 61 crystals, our DFT code and VASP agreed within 0.05 eV on a centre and 1 point on a share nine times in ten, but another choice of orbitals often changes a share by 10 to 60% of itself, and typically moves a centre by 0.1 eV, or by 0.3 for an early metal's d and 0.7 for a metal's p."}, "notes": ["Our DFT code projects the states on free atoms' orbitals, made orthogonal by Löwdin's method, and our own script averages over energy, so counts and shares are approximate.", "A shell's centre is the mean energy of the middle 80% of its filled states, over all its element's atoms, and its marks are the means around their 10% and 90% points. Its count includes its share of the bonds, so a formally empty shell has one too.", "What a shell has below the lowest energy that is counted, as in the 2s bands of N, O and F, is left out, so its count can be short.", "Energies are from the Fermi level, and states are counted down to −12 eV, or −17 for In 5s. A shell may have gaps between its marks, so its centre is a mean and needn't be a level. Weight in a distant band can pull a mark far out, and the centre too.", "Densities of states are of both spins, and are converged to about 5%, except beside narrow peaks and in dips. Those at the Fermi level are averaged over about 0.1 eV, so beside a steep edge they take in its tail.", "The rest of the states lies in shells that aren't named, such as most elements' outer s, or in no orbital, as between the atoms. Most metals' empty p shells aren't projected on, so their neighbours' counts and shares take in part of that weight.", "The empty d shell of Ca is projected on for the shares, and not for the counts.", "The d shell of Ca is wide enough to take in part of the neighbours' states, so its weight at the Fermi level can be too high.", "These states are calculated without spin–orbit coupling, which would split In 5p."], "values": {"filled_shells": {"In 5s": {"electrons_per_atom": 0.7, "centre_eV": -7.27, "lower_mark_eV": -8.2, "upper_mark_eV": -2.5}, "In 5p": {"electrons_per_atom": 0.7, "centre_eV": -5.84, "lower_mark_eV": -7.2, "upper_mark_eV": -4.1}, "O 2p": {"electrons_per_atom": 5.0, "centre_eV": -5.16, "lower_mark_eV": -7.5, "upper_mark_eV": -3.8}}, "states_at_the_fermi_level_per_eV_per_atom": 0.094, "mean_states_per_eV_per_atom_in_ranges_from_the_fermi_level": {"−1.5 to 0 eV": 0.043, "−0.3 to 0 eV": 0.082, "0 to 0.3 eV": 0.099, "0 to 1.5 eV": 0.067}, "shares_at_the_fermi_level_percent": {"In 5s": 36, "O 2p": 30, "In 5p": 17, "Ca 3d": 1, "the rest": 16}, "states_at_the_fermi_level_per_eV_per_atom_of_its_element": {"Ca 3d": 0.012, "In 5s": 0.096, "In 5p": 0.044, "O 2p": 0.05}}, "structure": {"cell": {"a": 9.276}, "sites": [["Ca", "4a", 0, 0, 0], ["In", "4c", 0.25, 0.25, 0.25], ["In", "16e", 0.6262, 0.6262, 0.6262], ["O", "16e", 0.386, 0.386, 0.386], ["O", "16e", 0.8608, 0.8608, 0.8608]], "relaxed_in": "r²SCAN", "starting_structure": "a calculated one from the Alexandria database"}, "ground_state": {"method": "r²SCAN", "program": "our DFT code", "energy_above_hull_meV_per_atom": 56, "magnetic_order": "none"}, "notes_on_the_results": {"notes": ["Within 1.5 eV of the Fermi level the density of states, per eV and atom and averaged over about 0.1 eV, is highest (0.20) at the upper end of that range. Unaveraged, it is under 0.002, as in a gap or a very light band, from about +0.67 to +1.12 eV.", "The remaining notes are on the crystal's structure and ground state.", "The ground state's Fermi level lies about 2.3 eV above a gap of about 1.2 eV, with 1 electron between them for every 14 atoms, and about 0.7 eV below a gap of about 0.4 eV, with 1 hole between them for every 14 atoms."]}, "run_times": {"this_property": ["Our DFT code, r²SCAN single point with density of states, 2 runs (14 atoms, 7×7×7 k-mesh, 12×12×12 k-mesh for the density of states): 12 to 15 s each on 16 vCPUs (AMD EPYC).", "Of these, the runs added for the analysis of the shells (methods run: r²SCAN) used 4.0 vCPU-minutes.", "Of these, the runs added for the analysis of the Fermi level (methods run: r²SCAN) used 3.2 vCPU-minutes.", "A calculation may also rest on runs that weren't added for it."]}}